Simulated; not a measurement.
{"formula": "PdCl2", "space_group": "R-3", "property": "relaxed structure and formation energy", "method": {"name": "r²SCAN+rVV10", "program": "dft", "known_error": "On crystals of molecules or chains in our tests, it missed measured formation enthalpies by 0.07 eV per atom and volumes by 3% on average. Its competing phases and elements may have used any of our builds. Put on one zero, their energies agreed within 0.13 meV per atom in nine of ten, but about one magnetic run in fifty ended in another state."}, "notes": ["The hull is built from a list of measured and predicted phases of these elements, in the same method. Most of those were relaxed by a learned potential and then loosely by DFT, which in a few left the potential's cell as it was.", "In our tests the cohesive energies of 22 transition metals missed by 0.4 eV per atom on average, and a compound carries its elements' errors in proportion.", "The cohesive energy is relative to free atoms, and not to free molecules.", "A label such as Cl1 counts that element's sites, in the structure's order.", "The formation energy is relative to fcc Pd (ferromagnetic in r²SCAN+rVV10, unlike the real metal; the moments lower that metal by about 10 meV per Pd atom) and Cl₂ molecules.", "Another structure of this formula may hold other molecules, as an isomer does, and then isn't a form of the same compound."], "caution": "Some of these results are doubtful; see the notes after them.", "values": {"formation_energy_eV_per_atom": -0.707, "energy_above_hull_meV_per_atom": 5, "cohesive_energy_eV_per_atom": 3.06, "band_gap_eV": 1.32, "gap_is_direct": false, "least_direct_gap_eV": 1.38, "density_g_per_cm3": 4.3, "volume_Å3_per_atom": 22.84, "magnetic_order": "none", "dimensions_of_bonding": 0, "is_polar": false, "nearest_neighbours_Å": {"Pd–Cl": 2.32}, "neighbours": {"Pd": "5 Cl (3 at 2.32, 1 at 2.33 and 1 at 3.04 Å) [PdCl₄ square]", "Cl1": "3 Pd (1 at 2.32, 1 at 2.33 and 1 at 3.04 Å, the nearest two 92° apart)", "Cl2": "2 Pd at 2.32 Å (90° apart)"}, "shortest_distances_of_other_pairs_Å": {"Pd–Pd": 3.28}, "lowest_mixture_of_other_formulas": [{"formula": "PdCl3", "space_group": "C2/c", "share_of_atoms": 0.889, "formation_energy_eV_per_atom": -0.661, "structure_is_by_analogy": true}, {"formula": "Pd", "share_of_atoms": 0.111}], "energy_above_that_mixture_meV_per_atom": -119}, "measured": ["Measured on PdCl2 (phase not stated): cohesive energy 2.83 eV per atom (heats of formation).", "Measured on PdCl2 (phase not stated): density 4 g/cm³ (291 K).", "Measured on PdCl2 (orthorhombic, Pnnm): density 4 g/cm³ (291 K).", "Measured on PdCl2 (phase not stated): formation enthalpy -40.5 kcal/mol, or -0.585 eV/atom (298 K).", "Measured on PdCl2 (Pnnm): formation enthalpy -189.9 kJ/mol (298 K).", "Measured on PdCl2 (phase not stated): formation enthalpy -0.6561 eV/atom (298 K).", "Measured on PdCl2 (Pnnm): volume 23.33 Å³/atom (diffraction)."], "structure": {"cell": {"a": 12.916, "c": 8.536}, "sites": [["Pd", "18f", 0.0582, 0.1669, 0.3392], ["Cl", "18f", 0.0507, 0.7768, 0.5017], ["Cl", "18f", 0.0586, 0.1677, 0.8169]], "relaxed_in": "r²SCAN+rVV10", "before_relaxation": {"source": "a calculated one from the Materials Project", "space_group": "R-3", "cell": {"a": 13.144, "c": 8.911}, "sites": [["Pd", "18f", 0.0667, 0.1668, 0.3467], ["Cl", "18f", 0.0334, 0.7691, 0.5006], ["Cl", "18f", 0.0662, 0.1654, 0.802]]}}, "notes_on_the_results": {"notes": ["DFT reaches this structure both by itself and after a learned potential has taken the relaxation's first steps. No distortion of lower symmetry was looked for, except any that an order of spins or orbitals brings, so the crystal may be unstable against one.", "Through its 5 Cl, Pd shares an edge with 1 Pd, and corners with 6 Pd (Pd–Cl–Pd 90 to 171°).", "The strongest bonds, judged by their lengths, form separate Pd₆Cl₁₂ groups, and the shortest contact between those is Pd–Cl at 3.04 Å.", "The crystal lies 5 meV per atom above another structure of this formula, one from the Materials Project in space group P2_1/c. That structure has a formation energy of −0.712 eV per atom and 21.7 Å³ per atom, and is listed with 6 atoms in its primitive cell. On its own mesh of k-points, that structure's gap is 0.8 eV in r²SCAN+rVV10 (a full calculation, which looks between those k-points, may find it up to 1 eV narrower, or closed).", "No moments survive from a start with parallel spins.", "The band gap is indirect, from a point near k = (0.15, 0.59, 0.11) to the zone-boundary point k = (0, 1, 0.5). The least direct gap lies at the zone-boundary point k = (0, 1, 0.5). Here k is in the reciprocal axes of the conventional cell.", "In our tests on crystals of molecules, so narrow a gap in r²SCAN+rVV10 was typically 25 to 40% narrower than HSE06's."]}, "run_times": {"relaxation_and_ground_state": ["r²SCAN+rVV10 single point, 2 runs (18 atoms, 3×3×3 k-mesh, spin-polarised): 22 to 24 s each on 4 vCPUs (Intel Xeon).", "r²SCAN+rVV10 relaxation, 3 runs (18 atoms): from 6 s (3×3×3 k-mesh, 5 steps) to 7 s (3×3×3 k-mesh, 8 steps) on 16 vCPUs (AMD EPYC), summing to 19 s.", "r²SCAN+rVV10 single point with band energies, 2 runs (18 atoms, 3×3×3 k-mesh): 9 s (bands at 52 k-points) and 9 s (bands at 22 k-points) on 16 vCPUs.", "r²SCAN+rVV10 single point with band energies (18 atoms, 3×3×3 k-mesh, bands at 7 k-points): 18 s on 4 vCPUs (Intel Xeon).", "Together these used 14 vCPU-minutes."]}}